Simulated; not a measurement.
{"formula": "Cu2HgIn2S5", "space_group": "Cm", "property": "point defect", "of": {"defect": "F on S's site", "site": ["S", "2a", 0.2857, 0, 0.526]}, "method": {"name": "r²SCAN supercell at one k-point, searched from several starting structures in PBEsol, corrected for its size, and set against HSE06's band edges", "program": "VASP 6.6.1, with our DFT code for the band edges and the permittivity, and pydefect 0.10.1 for the correction", "known_error": "Twenty donors' levels were 0.15 eV from measured ones on average, but the seven deeper than 0.1 eV were 0.4 off and the worst 1.4; formation energies were 0.5 eV off for Schottky and Frenkel pairs, nearly all in halides, and a like calculation of neutral oxygen vacancies was 0.8 eV off; those tests had no host whose gap r²SCAN closes."}, "notes": ["F₂ is taken as no richer than at 1000 K and 1 bar, and all else is at 0 K.", "The remaining notes are on the crystal's structure and ground state.", "r²SCAN puts Cu's and Ag's filled d levels too high, so such a compound's gap is typically 0.6 to 1.1 eV too narrow, and can close."], "caution": "Some of these results are doubtful; see the notes after them.", "values": {"host_band_gap_eV": 0.74, "stable_charges": [1, 0], "transition_levels": [{"charges": "+1/0", "above_valence_band_eV": 0.74, "below_conduction_band_eV": 0.01, "kind": "shallow donor"}], "formation_energy_with_fermi_level_at_valence_band_top_eV": {"+1": 0.7, "0": 1.44, "-1": 2.42}, "formation_energy_with_fermi_level_in_mid_gap_eV": 1.07, "growth_for_these_energies": {"favours_the_defect": "most", "chemical_potentials_from_elements_at_0_K_eV": {"F": -3.26, "S": -0.48}, "in_equilibrium_with": ["the phases into which the crystal would decompose, in its place", "elemental Hg", "solid HgS from the Materials Project", "solid CuInS₂ from the Materials Project", "solid InF₃ from the Materials Project", "solid Cu₂InS₃ from Alexandria"]}}, "structure": {"cell": {"a": 20.693, "b": 3.966, "c": 5.594, "beta": 105.4}, "sites": [["Cu", "2a", 0, 0, 0], ["Cu", "2a", 0.1904, 0, 0.1943], ["Hg", "2a", 0.4031, 0, 0.4162], ["In", "2a", 0.5949, 0, 0.6054], ["In", "2a", 0.7924, 0, 0.8068], ["S", "2a", 0.0946, 0, 0.3321], ["S", "2a", 0.2857, 0, 0.526], ["S", "2a", 0.4997, 0, 0.7936], ["S", "2a", 0.6939, 0, 0.9818], ["S", "2a", 0.9012, 0, 0.1216]], "relaxed_in": "r²SCAN", "starting_structure": "a calculated one, made by putting other elements into a structure from the Materials Project or the Crystallography Open Database and relaxing it with the learned potential PET-OMat"}, "ground_state": {"method": "r²SCAN", "program": "our DFT code", "energy_above_hull_meV_per_atom": 13, "magnetic_order": "none"}, "notes_on_the_results": {"notes": ["Charges from +1 to −1 were calculated, in a supercell of 50 atoms whose images lie 9.7 Å apart. There, at one mean-value k-point, away from Γ, VASP relaxed 13 defect structures with PBEsol, and then, with r²SCAN, the best at each charge that the defect held. A relaxation stops, often at its first step in the second functional, once it is predicted to gain under 4 meV more in the first or 8 meV in the second, and that gain is counted. One that runs out of steps may have up to 50 meV left. The size correction (after Kumagai and Oba) uses a static permittivity of 13.9 to 15.8 by axis, from our DFT code's perturbation theory with r²SCAN. That functional gives this crystal next to no gap, so the permittivity is a rough one, from a coarse k-mesh that avoids the points of high symmetry. Of three sites it is on the one that is lowest at a charge of +1, by 0.00 and 0.07 eV in PBEsol. Its other charges were started only there, and on another site its levels may differ. Of the five sites that S has, only three were calculated.", "Aligned by the mean electrostatic potential, HSE06's valence-band top lies 0.61 eV below r²SCAN's, and its conduction-band bottom 0.13 eV above r²SCAN's, whose gap is 0.01 eV with the supercell's settings. Since its bands meet or nearly do, r²SCAN's edges needn't be the same states as HSE06's, so whatever rests on them is rough. Spin–orbit coupling is left out, and may narrow that gap by up to a few tenths of an eV. Unless it is said below, a deep level stays put while those edges move, so its depth changes by that edge's shift.", "The level (+1/0) is shallow: no deeper state of its electron was found by a search that began in PBEsol, and a hydrogen-like model with a calculated band mass of 0.094 free-electron masses binds it by under 0.01 eV. No negative state was found to be stable in the gap (though the crossing (+1/−1) lies only 0.12 eV inside the conduction band).", "At a charge of +1, it has 2 In at 2.17 Å, where S had 1 Cu at 2.32 Å, 2 In at 2.51 Å and 1 Hg at 2.66 Å (of which 1 Cu is now 3.43 Å away and 1 Hg is now 3.47 Å away), and lies 0.8 Å off the site.", "At a charge of −1 it or the atoms near it can rearrange, but the best such structure that was found misses being stable by 0.24 eV where it comes nearest: it has 1 In at 2.20 Å, 1 Cu at 2.40 Å and 1 Hg at 2.57 Å, where S had 1 Cu at 2.32 Å, 2 In at 2.51 Å and 1 Hg at 2.66 Å (of which 1 In is now 3.18 Å away), and lies 1.0 Å off the site.", "These energies put the crystal 13 meV per atom above its competing phases of other formulas, which is within the functional's error, so it is taken as level with them, which narrows the chemical potentials' range or fixes them.", "These further numbers aren't settled. A state at a charge of 0 isn't counted, since some of the charge is in a band. If it is counted, then by r²SCAN's own states, at +1, 0 and −1, (+1/0) lies 0.82 eV inside the conduction band. A carrier in a wide orbital is counted from its band edge there, and moves with it from r²SCAN to HSE06. The energy of so spread a hole depends on the cell. At its one k-point, the perfect crystal's highest filled level lies 0.32 eV below the valence-band top.", "With so narrow a gap in r²SCAN the bands are far from parabolic, so the band mass is rough, and so is a shallow level's depth. Only the nearest neighbours are listed, so longer bonds may be left out."]}, "run_times": {"this_property": ["Our DFT code, r²SCAN single point (10 atoms, 40 k-points): 10 s on 4 vCPUs (AMD EPYC).", "Our DFT code, HSE06 single point with band energies, 2 runs (10 atoms, 100 k-points): 4.4 min (bands at 1 k-point) and 7.2 min (bands at 5 k-points) on 16 vCPUs (AMD EPYC).", "Our DFT code, HSE06 single point (10 atoms, 100 k-points): 3.1 min on 16 vCPUs (AMD EPYC).", "Our DFT code, r²SCAN single point with band energies (10 atoms, 100 k-points, bands at 4 k-points): 22 s on 4 vCPUs (AMD EPYC).", "Our DFT code, r²SCAN DFPT permittivity and Born charges with their ground state (10 atoms, 48 k-points): 2.5 min on 16 vCPUs (AMD EPYC).", "Our DFT code, r²SCAN DFPT Γ-point phonons with their ground state (10 atoms, 48 k-points): 17 min on 16 vCPUs (AMD EPYC).", "pydefect, finite-size charge corrections, 13 runs: 2 to 3 s each on 4 vCPUs (AMD EPYC), summing to 27 s.", "Its runs, timed or not, include those on the perfect crystal, and any on an element, but not those behind its hull of competing phases."]}}